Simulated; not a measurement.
{"formula": "Mg4PdPt3", "space_group": "R-3m", "property": "relaxed structure and formation energy", "method": {"name": "r²SCAN", "program": "our DFT code", "known_error": "On alloys and other crystals with few anions or none in our tests, it missed measured formation enthalpies by 0.05 eV per atom and volumes by 1.5% on average. Its competing phases and elements may have used any of our builds. Put on one zero, their energies agreed within 0.13 meV per atom in nine of ten, but about one magnetic run in fifty ended in another state."}, "notes": ["A learned potential took the relaxation's first steps, and DFT finished it. No distortion of lower symmetry was looked for, except any that an order of spins or orbitals brings, so the crystal may be unstable against one.", "The values with spin–orbit coupling rest on a further run, with no atom moved. All the others leave it out. In our tests on six compounds, our DFT code and VASP differed by 0.01 eV per atom on average in the coupling's effect on the formation energy.", "The hull is built from a list of measured and predicted phases of these elements, in the same method. Most of those were relaxed by a learned potential and then loosely by DFT, which in a few left the potential's cell as it was.", "In our tests the cohesive energies of 22 transition metals missed by 0.4 eV per atom on average, and a compound carries its elements' errors in proportion.", "The states at the Fermi level are averaged over about 0.1 eV.", "A label such as Mg1 counts that element's sites, in the structure's order.", "The formation energy is relative to hcp Mg, fcc Pd (ferromagnetic in r²SCAN, unlike the real metal; the moments lower that metal by about 10 meV per Pd atom) and fcc Pt.", "Our list of phases has no other structure of this formula, so none was compared."], "caution": "Some of these results are doubtful; see the notes after them.", "structure": {"cell": {"a": 4.442, "c": 21.745}, "sites": [["Mg", "6c", 0, 0, 0.1251], ["Mg", "6c", 0, 0, 0.3751], ["Pd", "3a", 0, 0, 0], ["Pt", "3b", 0, 0, 0.5], ["Pt", "6c", 0, 0, 0.2501]], "relaxed_in": "r²SCAN", "before_relaxation": {"source": "a calculated one from the Alexandria database", "space_group": "R-3m", "cell": {"a": 4.485, "c": 21.943}, "sites": [["Mg", "6c", 0, 0, 0.1252], ["Mg", "6c", 0, 0, 0.375], ["Pd", "3a", 0, 0, 0], ["Pt", "3b", 0, 0, 0.5], ["Pt", "6c", 0, 0, 0.2502]]}}, "values": {"formation_energy_eV_per_atom": -0.853, "energy_above_hull_meV_per_atom": 17, "cohesive_energy_eV_per_atom": 4.35, "band_gap_eV": 0.0, "states_at_fermi_level_per_eV_per_atom": 0.37, "unenhanced_sommerfeld_coefficient_mJ_per_K2_per_mol_of_atoms": 0.87, "density_g_per_cm3": 10.57, "volume_Å3_per_atom": 15.48, "magnetic_order": "none", "formation_energy_with_spin_orbit_eV_per_atom": -0.82, "band_gap_with_spin_orbit_eV": 0.0, "states_at_fermi_level_with_spin_orbit_per_eV_per_atom": 0.39, "dimensions_of_bonding": 3, "is_polar": false, "nearest_neighbours_Å": {"Mg–Pd": 2.72, "Mg–Pt": 2.72}, "neighbours": {"Mg1": "7 Pt at 2.72 Å, 1 Pd at 2.72 Å and 6 Mg at 3.14 Å", "Mg2": "5 Pt at 2.72 Å, 3 Pd at 2.72 Å and 6 Mg at 3.14 Å", "Pd": "8 Mg at 2.72 Å and 6 Pt at 3.14 Å", "Pt1": "8 Mg at 2.72 Å and 6 Pt at 3.14 Å", "Pt2": "8 Mg at 2.72 Å, 3 Pd at 3.14 Å and 3 Pt at 3.14 Å"}, "lowest_mixture_of_other_formulas": [{"formula": "MgPt", "space_group": "P4/mmm", "share_of_atoms": 0.5, "formation_energy_eV_per_atom": -0.912, "structure_is_by_analogy": true}, {"formula": "Mg2PdPt", "space_group": "I4/mmm", "share_of_atoms": 0.5, "formation_energy_eV_per_atom": -0.829, "structure_is_from": "OQMD"}], "energy_above_that_mixture_meV_per_atom": 17}, "notes_on_the_results": {"notes": ["In a separate calculation of its elastic constants at 0 K, a strain lowered the structure's energy, so it came out mechanically unstable. These values are for it undistorted.", "The relaxed crystal is itself among the listed phases, one from Alexandria.", "No lower state came from starting with parallel or opposed spins."]}, "run_times": {"relaxation_and_ground_state": ["The learned potential PET-MAD, first guess at the structure, which DFT may not use (8 atoms): 13 s on 4 vCPUs (AMD EPYC).", "Our DFT code, r²SCAN single point, 7 runs: from 6 s (8 atoms, 256 k-points, light settings) to 19 s (16 atoms, 128 k-points, spin-polarised, light settings) on 4 vCPUs (AMD EPYC), summing to 84 s.", "Our DFT code, r²SCAN single point, 2 runs (16 atoms, 128 k-points, spin-polarised, light settings): 10 to 11 s each on 16 vCPUs (AMD EPYC).", "Our DFT code, r²SCAN relaxation (8 atoms, 338 k-points, 4 steps): 12 s on 4 vCPUs (AMD EPYC).", "Our DFT code, r²SCAN single point with band energies (8 atoms, 392 k-points, bands at 180 k-points): 18 s on 4 vCPUs (AMD EPYC).", "Our DFT code, r²SCAN single point with density of states (8 atoms, 196 k-points, 1,568-point k-mesh for the density of states): 20 s on 4 vCPUs (AMD EPYC).", "Our DFT code, r²SCAN+SOC single point with density of states (8 atoms, 196 k-points, 1,568-point k-mesh for the density of states): 17 s on 16 vCPUs (AMD EPYC).", "Together these used 20 vCPU-minutes."]}}